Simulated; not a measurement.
{"property": "core-level binding energies and their shifts (XPS)", "surface": "bare Rh(111)", "species": "pyrrole (pyrrole), adsorbed whole. 4 of its C are each bonded to 1 Rh of the surface; its N is bonded to 1 Rh of the surface.", "structure_from": "r²SCAN+rVV10 in our DFT code relaxed it, after a search with a learned potential. It's the lowest structure found in which the adsorbate stays whole, and its reactions, which may lead lower, weren't searched for. In that functional it lies at -2.38 eV from the clean slab and the free adsorbate.", "series": ["Core levels after adsorption of aromatic rings on bare Rh(111), changing the ring", "Core levels after adsorption of pyrrole on the close-packed faces of bare metals, changing the metal"], "slab": "The slab was cut from the bulk crystal, with 4 atomic layers. The lowest 2 are held at the bulk's places. Here its cell has 64 Rh, 4 C, N and 5 H in all, on 0.99 nm², which makes 1.01 of the added species per nm².", "definition": "A binding energy is the energy that takes one electron out of that atom's core shell, with the other electrons relaxed and the nuclei held, as in the main line of an X-ray photoelectron spectrum (XPS). It counts from the Fermi level. For a shift from a gas, the clean face's work function is added. A shift is this line less the other, so that a positive one is a higher binding energy. Its initial-state part is the change in the depth of the shell's Kohn–Sham level without a hole, and its final-state part is the rest, which is negative where the hole is better screened. Satellites, multiplets and vibrations are left out.", "method": "Plane-wave PAW DFT in VASP 6.6.1, in r²SCAN, RPBE and PBEsol, all on that one structure, with a cutoff of 450 eV, real-space projectors, Gaussian smearing of 0.15 eV, a Γ-centred 3×3 mesh, and the Coulomb kernel cut off across the vacuum. The PAW files are Rh, C, N_GW and H. Each energy is the difference of two self-consistent total energies, with and without the hole (ΔSCF). The hole is spherical and has no spin, and the rest of the core is frozen. The runs have no spin. The electron goes to the Fermi level. Our own classical correction, for a charge and its mirror image with the calculated dipole, takes out the repulsion of the hole's periodic images. Charges are Bader's, from critic2, and count the hole's own. They're only a rough guide to a shift, since a hole makes its atom's basin swell, and the border between two atoms of one element moves easily. So a species' gain of Bader electrons overstates what the hole draws from the slab, most of all where its atom is bonded to the surface. A bond here is a distance within about 0.4 Å of the sum of two covalent radii.", "scale": "The calculation gives only differences, so each functional is made to match one measured line of each element, which no shift depends on: N 1s at 405.52 eV in NH3 gas (as given by Jana and Herbert, 2023); C 1s at 290.84 eV in CH4 gas (as given by Wang and Chong, 2025); Rh 3d5/2 at 307.2 eV from the Fermi level in rhodium (as given by the X-Ray Data Booklet).", "known_errors": "Our lab check was on faces of metals, clean and with atoms or small molecules. r²SCAN missed 19 measured shifts of the substrate's own top atoms by 0.07 eV on average, or 20% of their mean size (RPBE by 0.06 eV and PBEsol by 0.06 eV), and by 0.1 at most, and had the right sign in 15 of the 15 of 0.2 eV or more. It missed 34 binding energies by 0.20 eV on average, or 0.05% (RPBE by 0.26 eV and PBEsol by 0.27 eV), and by 0.7 at most. In a change of those from one species or surface to another it missed by 0.29 eV, or 23% of the changes' mean size. That met our own marks. It had no case like this one, with such a species on this sort of substrate, so these values' errors may be larger. On the molecules by which we chose the PAW files, r²SCAN's shifts differed on average from those of all-electron PySCF, whose whole core relaxes, by 0.04 eV for N (1%; 8 molecules; 0.02 eV in the final-state part alone) and 0.05 eV for C (1%; 10 molecules; 0.03 eV in the final-state part alone). No all-electron calculation has tested the frozen core of Rh. In tests on Al, Cu or Ru, a line moved by 0.02 eV on average and 0.07 at most with the holes twice as far apart, at the same coverage (6 holes, in PBEsol); by 0.01 eV on average and 0.02 at most with a finer k-mesh (6 holes, in PBEsol); by 0.04 eV on average and 0.14 at most with a cutoff of 600 eV and exact projectors (6 holes, in r²SCAN). At the top of a tall species the holes' distance moved one by 0.11 eV. No thicker slab of a metal was tested. No shift of a surface species from a free molecule was checked against measurements, and such a one also has the error of the face's vacuum level. The lines are for this coverage, and include the field of the species in the other cells. In three PBEsol tests outside metals, a quarter of the coverage moved a line by 0.14 to 0.37 eV, or 14 to 27% of the species' change to the vacuum level. A line also depends on its structure: bonds 0.02 Å shorter moved one molecule's Hf 4f by 0.22 eV.", "substrate": {"about": "Its own lines are of a hole in a supercell of 64 atoms of the bulk crystal, at the slab's calculated lattice. The scales' crystals have lattices of their own, so even a pure metal's line can differ a little from the one that sets its scale.", "binding_energy_eV": {"Rh 3d5/2": {"r²SCAN": 307.22, "RPBE": 307.22, "PBEsol": 307.22}}, "clean_face's_work_function_eV": {"r²SCAN": 5.14, "RPBE": 4.97, "PBEsol": 5.29}, "work_function_with_the_species_in_r²SCAN_eV": 3.82}, "lines": [{"line": "N 1s", "atom": "N1", "which_is": "N in pyrrole, bonded to H and 2 C, and to Rh of the surface", "atoms_like_it_with_itself": 1, "bond_lengths_ang": {"H": [1.02], "C": [1.45, 1.45], "surface Rh": [2.12]}, "height_over_the_clean_face's_outermost_heavy_atom_ang": 2.1, "binding_energy_eV": {"r²SCAN": 400.21, "RPBE": 400.22, "PBEsol": 400.29}, "shifts": [{"from": "free pyrrole's N bonded to H and 2 C", "eV": {"r²SCAN": -0.83, "RPBE": -0.9, "PBEsol": -0.66}, "initial-state_part_in_r²SCAN_eV": 2.25, "final-state_part_in_r²SCAN_eV": -3.08}], "in_r²SCAN": {"bader_charge_without_and_with_the_hole_e": [-1.16, -1.19], "species'_gain_of_bader_electrons_with_the_hole": 0.75, "correction_for_the_hole's_images_already_included_eV": -0.01}}, {"line": "C 1s", "atom": "C2", "which_is": "C in pyrrole, bonded to H, C and N, and to Rh of the surface", "atoms_like_it_with_itself": 2, "bond_lengths_ang": {"H": [1.08], "C": [1.43], "N": [1.45], "surface Rh": [2.11]}, "height_over_the_clean_face's_outermost_heavy_atom_ang": 2.1, "binding_energy_eV": {"r²SCAN": 285.3, "RPBE": 285.3, "PBEsol": 285.38}, "shifts": [{"from": "free pyrrole's C bonded to H, N and C", "eV": {"r²SCAN": -0.32, "RPBE": -0.4, "PBEsol": -0.17}, "initial-state_part_in_r²SCAN_eV": 2.66, "final-state_part_in_r²SCAN_eV": -2.98}], "in_r²SCAN": {"bader_charge_without_and_with_the_hole_e": [0.2, -0.79], "species'_gain_of_bader_electrons_with_the_hole": 0.85, "correction_for_the_hole's_images_already_included_eV": -0.01}}, {"line": "C 1s", "atom": "C3", "which_is": "C in pyrrole, bonded to H and 2 C, and to Rh of the surface", "atoms_like_it_with_itself": 2, "bond_lengths_ang": {"H": [1.08], "C": [1.43, 1.47], "surface Rh": [2.16]}, "height_over_the_clean_face's_outermost_heavy_atom_ang": 2.2, "binding_energy_eV": {"r²SCAN": 284.48, "RPBE": 284.49, "PBEsol": 284.56}, "shifts": [{"from": "free pyrrole's C bonded to H and 2 C", "eV": {"r²SCAN": -0.27, "RPBE": -0.36, "PBEsol": -0.13}, "initial-state_part_in_r²SCAN_eV": 2.81, "final-state_part_in_r²SCAN_eV": -3.08}], "in_r²SCAN": {"bader_charge_without_and_with_the_hole_e": [-0.09, -1.15], "species'_gain_of_bader_electrons_with_the_hole": 0.83, "correction_for_the_hole's_images_already_included_eV": -0.01}}, {"line": "Rh 3d5/2", "atom": "Rh4", "which_is": "surface Rh bonded to 9 Rh, and to 2 C of the species", "atoms_like_it_with_itself": 2, "bond_lengths_ang": {"Rh": "2.67 to 2.82", "species C": [2.11, 2.16]}, "height_over_the_clean_face's_outermost_heavy_atom_ang": 0.2, "binding_energy_eV": {"r²SCAN": 307.27, "RPBE": 307.24, "PBEsol": 307.21}, "shifts": [{"from": "the substrate's own line", "eV": {"r²SCAN": 0.05, "RPBE": 0.02, "PBEsol": -0.01}, "initial-state_part_in_r²SCAN_eV": -0.24, "final-state_part_in_r²SCAN_eV": 0.29}], "in_r²SCAN": {"bader_charge_without_and_with_the_hole_e": [0.06, -0.06], "correction_for_the_hole's_images_already_included_eV": 0.0}}, {"line": "Rh 3d5/2", "atom": "Rh5", "which_is": "surface Rh bonded to 9 Rh, and to N of the species", "atoms_like_it_with_itself": 1, "bond_lengths_ang": {"Rh": "2.66 to 2.73", "species N": [2.12]}, "height_over_the_clean_face's_outermost_heavy_atom_ang": 0.1, "binding_energy_eV": {"r²SCAN": 307.12, "RPBE": 307.09, "PBEsol": 307.09}, "shifts": [{"from": "the substrate's own line", "eV": {"r²SCAN": -0.1, "RPBE": -0.13, "PBEsol": -0.12}, "initial-state_part_in_r²SCAN_eV": -0.27, "final-state_part_in_r²SCAN_eV": 0.17}], "in_r²SCAN": {"bader_charge_without_and_with_the_hole_e": [0.1, -0.02], "correction_for_the_hole's_images_already_included_eV": 0.0}}], "agreement_of_the_functionals": {"shifts_whose_sign_they_agree_on": 4, "shifts_whose_sign_they_disagree_on": 0, "other_shifts_within_0.1_eV_of_zero_in_one_or_more": 1, "their_mean_span": "0.15 eV, or 49% of the shifts' mean size"}, "clean_face's_top_atoms'_binding_energies_in_r²SCAN_eV": ["Rh bonded to 9 Rh, 0.0 Å deep: 306.79", "Rh bonded to 12 Rh, 2.2 Å deep: 307.41"], "structure": {"about": "In Å, with z along the outward normal. The atoms with lines are numbered, and the rest of the species and the slab's nearest atoms follow.", "cell_ang": [[10.714, 0.0, 0.0], [-5.357, 9.279, 0.0], [0.0, 0.0, 20.0]], "atoms": ["N1 0.00 0.00 0.00", "C2 1.17 -0.86 0.04", "C3 -0.73 -2.22 0.12", "Rh4 -1.37 -1.70 -1.88", "Rh5 0.01 0.64 -2.02", "C 0.74 -2.22 0.12", "C -1.17 -0.87 0.04", "H 1.33 -3.02 0.54", "H -1.31 -3.03 0.54", "H -2.06 -0.45 0.49", "H 0.00 0.79 0.64", "H 2.06 -0.43 0.48", "Rh 1.39 -1.71 -1.88", "Rh -1.31 1.37 -4.21", "Rh 1.34 1.37 -4.21", "Rh -1.34 2.95 -2.07", "Rh 1.35 2.95 -2.07", "Rh -4.03 -1.71 -2.07", "Rh -2.69 -4.03 -2.08", "Rh 0.01 -0.94 -4.22", "Rh -2.71 0.64 -2.09", "Rh 2.72 0.64 -2.09", "Rh 0.01 -4.06 -2.09", "Rh -2.65 -0.94 -4.21", "Rh -1.32 -3.24 -4.21", "Rh -2.65 5.24 -2.08", "Rh -6.66 -1.71 -2.07"]}, "run_times": ["the ground state of a slab in VASP, in PBEsol and then RPBE and then r²SCAN (74 atoms): 1,931 s on 16 vCPUs (AMD EPYC).", "a core hole of a slab in VASP, in PBEsol and then RPBE and then r²SCAN, 5 runs (74 atoms): 1,661 to 2,516 s each on 16 vCPUs (AMD EPYC, Intel Xeon)."]}